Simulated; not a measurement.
{"formula": "Na3AsS4", "space_group": "P-42_1c", "property": "band gap", "method": {"name": "HSE06, without phonons or spin–orbit coupling, but for the values that name the coupling", "program": "dft", "known_error": "In our tests on 150 semiconductors to which it gave 1 to 4 eV, HSE06 missed the measured gap by 0.3 eV on average, and was up to about 1 eV too narrow in ionic ones."}, "values": {"band_gap_eV": 2.7, "gap_type": "direct", "valence_top_at": "Γ", "conduction_bottom_at": "Γ", "least_direct_gap_eV": 2.7, "band_gap_with_spin_orbit_eV": 2.69}, "structure": {"cell": {"a": 7.008, "c": 7.177}, "sites": [["Na", "2a", 0, 0, 0], ["Na", "4d", 0, 0.5, 0.0762], ["As", "2b", 0, 0, 0.5], ["S", "8e", 0.1608, 0.1983, 0.3269]], "relaxed_in": "r²SCAN", "starting_structure": "a calculated one from the Open Quantum Materials Database"}, "ground_state": {"method": "r²SCAN", "program": "dft", "energy_above_hull_meV_per_atom": 0, "band_gap_eV": 1.96, "magnetic_order": "none"}, "notes_on_the_results": {"notes": ["The gap with spin–orbit coupling is HSE06's, less the 0.01 eV that the coupling takes from the gap in r²SCAN on this structure."]}, "run_times": {"this_property": ["HSE06 single point (16 atoms, 32 k-points): 24 s on 16 vCPUs (Intel Xeon).", "r²SCAN+SOC single point with band energies (16 atoms, 36 k-points, with a search for the band edges over many further k-points): 66 s on 16 vCPUs (Intel Xeon).", "Together these used 24 vCPU-minutes.", "Of these, the runs added for a study of the band edges with spin–orbit coupling (methods run: r²SCAN+SOC) used 18 vCPU-minutes.", "A calculation may also rest on runs that weren't added for it."]}}